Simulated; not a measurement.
{"formula": "MgSiO3", "space_group": "Pbca", "property": "point defect", "of": {"defect": "Si vacancy", "site_is_one_of": [["Si", "8c", 0.0497, 0.7284, 0.6582], ["Si", "8c", 0.2004, 0.0265, 0.8373]]}, "method": {"name": "r²SCAN supercell at one k-point, searched from several starting structures in PBEsol, corrected for its size, and set against HSE06's band edges", "program": "VASP 6.6.1, with our DFT code for the band edges and the permittivity, and pydefect 0.10.1 for the correction", "known_error": "This sort of defect wasn't checked systematically, but donors' levels deeper than 0.1 eV were 0.4 eV from measured ones on average, and anion vacancies' 0.6 eV; formation energies were 0.5 eV off for Schottky and Frenkel pairs, nearly all in halides, and a like calculation of neutral oxygen vacancies was 0.8 eV off."}, "notes": ["Charges from +2 to −4 were calculated, in a supercell of 160 atoms whose images lie 10.2 Å apart. There, at one mean-value k-point, away from Γ, VASP relaxed 69 defect structures with PBEsol, and then, with r²SCAN, the best at each charge that the defect held. A relaxation stops, often at its first step in the second functional, once it is predicted to gain under 4 meV more in the first or 8 meV in the second, and that gain is counted. One that runs out of steps may have up to 50 meV left. The size correction (after Kumagai and Oba) uses a static permittivity of 6.5 to 7.3 by axis.", "Each charge's spin was chosen at a k-point that splits degenerate levels, and in PBEsol unless another came close there, so a higher one may be the true one. Only the nearest neighbours are listed, so longer bonds may be left out.", "The remaining notes are on the crystal's structure and ground state.", "The gap in r²SCAN is typically 20 to 30% too narrow, by our tests."], "caution": "Some of these results are doubtful; see the notes after them.", "structure": {"cell": {"a": 5.174, "b": 18.238, "c": 8.811}, "sites": [["Mg", "8c", 0.1359, 0.1241, 0.1543], ["Mg", "8c", 0.143, 0.1232, 0.5128], ["Si", "8c", 0.0497, 0.7284, 0.6582], ["Si", "8c", 0.2004, 0.0265, 0.8373], ["O", "8c", 0.0327, 0.6833, 0.1596], ["O", "8c", 0.0412, 0.6889, 0.4973], ["O", "8c", 0.1062, 0.5525, 0.6939], ["O", "8c", 0.1674, 0.1969, 0.7213], ["O", "8c", 0.1882, 0.5674, 0.9827], ["O", "8c", 0.1987, 0.5623, 0.3402]], "relaxed_in": "r²SCAN", "starting_structure": "a measured one from the Crystallography Open Database"}, "values": {"stable_charges": null, "transition_levels": null, "formation_energy_with_fermi_level_at_valence_band_top_eV": null, "formation_energy_with_fermi_level_in_mid_gap_eV": null}, "ground_state": {"method": "r²SCAN", "program": "our DFT code", "energy_above_hull_meV_per_atom": 0, "magnetic_order": "none"}, "notes_on_the_results": {"notes": ["The band edges are HSE06's, by our DFT code, 6.8 eV apart. Aligned by the mean electrostatic potential, HSE06's valence-band top lies 0.87 eV below r²SCAN's, and its conduction-band bottom 0.22 eV above r²SCAN's, whose gap is 5.67 eV with the supercell's settings. Unless it is said below, a deep level stays put while those edges move, so its depth changes by that edge's shift.", "The defect's levels aren't settled, since at a charge of +2 a run didn't finish or didn't settle.", "The study goes on without counting those runs of the defect, so none of the numbers below is settled. That leaves no calculated state at a charge of +2, though one there may be stable. It may lie far lower, so any formation energy below may be far too high, and any charge beyond those that were calculated is a guess. As the Fermi level rises through the gap, the defect's charge goes from +1 to 0, then −1, then −3, then −4. (+1/0) lies 1.43 eV above the valence-band top and 5.34 eV below the conduction-band bottom. (0/−1) lies 2.81 eV above the valence-band top and 3.96 eV below the conduction-band bottom. (−1/−3) isn't settled: it comes out 3.48 eV above the valence-band top and 3.28 eV below the conduction-band bottom, but would move towards the trapped hole's level by as much as that one is too deep, divided by its change of charge. The crossing (−1/−4) doesn't depend on that, and lies 3.98 eV above the valence-band top. (−3/−4) lies 4.98 eV above the valence-band top and 1.79 eV below the conduction-band bottom: its hole traps itself on a single O (one with 2 Mg and 1 Si neighbours). That comes from the closed shell's own orbital, counted from the band edge, which avoids the self-interaction that spreads such a carrier. This level moves with that edge, so HSE06's shift is no part of its depth.", "At a charge of −4, one Si atom nearby moves 1.8 Å, to lie between two empty sites, and then has 6 O at 1.74 to 1.95 Å. At a charge of −1, with one unpaired electron and 70% of the atoms' spin on one O, one O atom nearby moves 1.4 Å, and then has 1 O at 1.39 Å. At a charge of 0, one O atom nearby moves 1.5 Å, into the empty site, and then has 2 O at 1.43 to 1.52 Å. At a charge of +1, with one unpaired electron and 71% of the atoms' spin on two O, one O atom nearby moves 1.6 Å, into the empty site, and then has 2 O at 1.37 to 1.52 Å. At a charge of −3 the defect has the trapped hole. 85% of its orbital is on one O, with 7% on another O nearby. The first O's bond to Si, of 1.74 Å, lengthens by 0.20 Å, and its 2 bonds to Mg, of 1.94 Å, lengthen by between 0.10 and 0.18 Å.", "Formation energy, not settled: 5.42 eV with the Fermi level in mid-gap (4.56 eV at the valence-band top and −6.31 eV at the conduction-band bottom), under the conditions of growth that favour the defect most, with a chemical potential, counted from the element at 0 K, of −6.93 eV for Si, in equilibrium with O₂ gas at 1000 K and 1 bar and solid Mg₂SiO₄ from the Materials Project. Under the conditions that favour it least, it costs 6.93 eV more. Where the energy is below zero, the defect would form until it had moved the Fermi level.", "At a charge of −2 the defect can capture a hole from the valence-band top, which frees 3.58 eV. Its luminescence isn't settled, since its levels aren't, so these numbers are only for information. The atoms then move, by 6.2 amu^½ Å in mass-weighted distance, and give 1.88 eV to phonons, so the emission peaks at 1.70 eV. Of that relaxation, 0.28 eV is the correction for the cell's size, mostly for the ions' polarisation beyond it. The motion and its forces are only those within the cell. By the forces that set off that motion, the phonons' mean energy is 39 meV, and so the Huang–Rhys factor is 48. That makes the band 0.64 eV wide at half its height in the cold, and 0.80 eV at 300 K. The two states' parabolas cross 0.39 eV up, which is the classical barrier to capture without light. Any error in HSE06's gap passes into these energies. This capture is at the level (−1/−2), 3.58 eV above the valence-band top and 3.18 eV below the conduction-band bottom. That isn't among the levels above, since the state at a charge of −2 misses being stable by 0.10 eV where it comes nearest. In that state, with two unpaired electrons and 87% of the atoms' spin on two O, its 4 nearest O (at first 1.59 to 1.68 Å away) move by 0.2 to 0.4 Å outwards.", "At a charge of +2 and −2 at least one starting structure didn't settle, or rearranged the whole cell, and is left out. It didn't settle on every site, so a lower one may have been missed. At a charge of −2 or above, the vacancy's holes can bond the anions around it in many ways. So further starting structures brought those anions together, or moved one towards the empty site. The most promising new structures, if any, were also relaxed in r²SCAN, and count where it finds them clearly lower. A still lower one isn't ruled out.", "Another form of this crystal is 1 meV per atom lower, so this one may be unstable to a distortion that this supercell can't hold."]}, "run_times": {"this_property": ["Our DFT code, r²SCAN single point (80 atoms, 12 k-points): 13 s on 16 vCPUs (AMD EPYC).", "Our DFT code, HSE06 single point (80 atoms, 8 k-points): 2.8 min on 32 vCPUs (AMD EPYC).", "Our DFT code, r²SCAN single point with band energies (80 atoms, 24 k-points, bands at 4 k-points): 19 s on 16 vCPUs (AMD EPYC).", "Our DFT code, r²SCAN DFPT Γ-point phonons, permittivity and Born charges with their ground state (80 atoms, 12 k-points, further k-points of its own for the field's response): 6.1 min on 16 vCPUs (AMD EPYC).", "pydefect, finite-size charge corrections, 62 runs: 2 to 5 s each on 4 vCPUs, summing to 3.1 min.", "Its runs, timed or not, include those on the perfect crystal, and any on an element, but not those behind its hull of competing phases."]}}